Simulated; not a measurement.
{"step": "Ta((CH3)3CN)(N(CH3)2)2(NH)* → Ta((CH3)3CN)(N(CH3)2)2N* + H*", "face": "ε-TaN(10-11)", "about": "Part of a network of reactions for the thermal atomic layer deposition of TaN on itself. The slab was cut from the crystal at rev-vdW-DF2's lattice (a = 5.210, c = 2.913 Å), and is 9.2 Å thick, with its lowest 58% of atoms held and N outermost. In rev-vdW-DF2 it had the lowest surface energy of 12 endings with the film's own formula, of 4 low-index faces that aren't polar, each in its smallest cell. In rev-vdW-DF2's tests of this slab with Cl, CO and an adatom, a finer k-mesh than the energies' moved an energy of adsorption by up to 0.02 eV (0.7%), a wider cell (where the site was the same) by 0.006 eV (0.3%), and more held layers by 0.03 eV (1.1%), where the percentages are of those energies' mean size. Vibrations are taken on a rigid slab, so by the reduced mass the stretch of a bond to one of its N, other than H's, can be a quarter or more too low. The film is taken to be this form of the crystal, though it may grow in another, or be amorphous.", "method": "Plane-wave PAW DFT in our DFT code. rev-vdW-DF2 made the structures and vibrations, from starts that learned potentials proposed, and r²SCAN+rVV10, optB88-vdW and RPBE are single points on those structures. optB88-vdW is close kin to rev-vdW-DF2, so their agreement shows little, and RPBE has no dispersion, so it binds large fragments too weakly. A star marks what is adsorbed. Each fragment is alone in its cell on a clean face, where a film that grows is crowded and rough. Energies are electronic, with no zero-point energy unless they say so. The slab is Ta84N84, with its lowest 98 atoms held, in a cell of 1.96 nm² by 27.5 Å, with a dipole correction. Its k-mesh is 2×2 shifted for structures and 2×2 shifted for energies, which are extrapolated from a Gaussian smearing of 0.2 eV. Each energy had a search for lower electronic states. rev-vdW-DF2's also tested for a magnet, and the other methods have spin only where it found one. Wavenumbers are with the slab held still, so by the reduced mass the stretch of a bond to one of its atoms is too low, by up to about half where that atom is much the lighter. Reactants and products are each at their lowest found, and apart, from runs that aren't among those timed here. Atoms count as bonded within 1.22 times the sum of their covalent radii plus 0.1 Å, and hollows of different stacking aren't told apart.", "search": "The learned potential PET-MAD began 18 scans and 40 guesses with the bonds half made, and refined the lowest, which it also tried at 24 other places. Another learned potential climbed from 32 copies of the lowest tops. DFT tried 3 of the lowest paths, and a lower one may exist. Moves between sites and conformers are taken to be faster than the step. One calculator jumped between all these structures, which is the likely cause of any warning on its trajectory's energy.", "known_errors": ["Against 15 barriers of small molecules on Ru, Rh, Ir and NiAl, derived from measurements (three are those of functionals that match molecular beams, one of them RPBE), the mean absolute error was 0.41 eV (46% of the mean size) in rev-vdW-DF2, 0.50 (55%) in r²SCAN+rVV10, 0.35 (39%) in optB88-vdW and 0.16 (18%) in RPBE. On average rev-vdW-DF2 put the 7 from the gas 0.56 eV (77%) too low, the 5 splittings on the surface 0.29 eV (31%) too low and the 3 recombinations 0.28 eV (22%) too high. In rev-vdW-DF2, 29 differences between them of over 0.2 eV (0.87 on average) were 58% off, and 86% had the right sign. So rev-vdW-DF2 missed our pass mark (0.2 eV and 25%, with differences under 50% off and 85% right in sign). RPBE met it. Trends between faces are barely tested. No measured case had a halogen, a precursor or a large ligand, or was on Mo or a silicide.", "In all 26 whole reactions that were checked against tabulated enthalpies (of metal halides, carbonyls and RuO₄), all four methods put the way from the gaseous precursor to the film too far uphill, by a mean 1.6 to 1.9 eV a molecule (47% to 57% of the mean size). Their spread doesn't show this error, and how it's shared among the steps is unknown.", "A random 162 steps were searched again on PET-MAD alone, about three times as hard and from another seed. In rev-vdW-DF2 its top was over 0.1 eV lower (about 14% of a typical barrier) in 24, and that much higher in 11. Only 10 of the lower ones were converged saddles that lead to the products, and those were at most 0.5 eV lower.", "As a test of the program alone, VASP made r²SCAN+rVV10 single points on the same structures for 1099 steps of smaller fragments without spin. Its barriers differed from our DFT code's by a mean 0.004 eV (0.6% of their mean size), and by at most 0.03."], "outcome": "The top is a saddle that was converged on DFT's forces, with a negative curvature along its mode. DFT relaxations from its two sides gave the structures before and after it. Those could stop at 0.05 eV/Å, so either may be a shelf and no true minimum.", "top_above_the_reactants_eV": {"rev-vdW-DF2": 0.85, "r²SCAN+rVV10": 0.9, "optB88-vdW": 0.93, "RPBE": 1.53, "range": "0.68 eV, 65% of their mean size (0.08 eV without RPBE)"}, "reaction_energy_eV": {"rev-vdW-DF2": -0.91, "r²SCAN+rVV10": -0.9, "optB88-vdW": -0.96, "RPBE": -0.84, "range": "0.12 eV, 13% of their mean size (0.06 eV without RPBE)", "signs": "agree"}, "rates": {"about": "By transition-state theory, at kT/h over the highest in free energy of the top and the two sides, with no tunnelling, diffusion or count of equivalent paths. Where two fragments meet, a constant is per site, and is to be multiplied by both coverages. The adsorbate's atoms vibrate harmonically on a rigid slab, with imaginary modes and those under 50 cm⁻¹ raised to that, which understates the entropy of what is loosely bound.", "°C": [200, 300, 400], "forward": {"rev-vdW-DF2_zero_point_change_to_the_top_eV": -0.16, "rev-vdW-DF2_prefactor_over_the_top_at_300_°C_per_s": "8.3e+11", "log10_rate_constant_per_s": {"rev-vdW-DF2": [4.6, 5.9, 6.8], "r²SCAN+rVV10": [4.1, 5.5, 6.4], "optB88-vdW": [3.7, 5.2, 6.2], "RPBE": [-2.6, -0.1, 1.7], "range": [7.2, 6.0, 5.1], "range_without_RPBE": [0.9, 0.7, 0.6]}}, "backward": {"rev-vdW-DF2_zero_point_change_to_the_top_eV": -0.01, "rev-vdW-DF2_prefactor_over_the_top_at_300_°C_per_s": "4.7e+11", "log10_rate_constant_per_s": {"rev-vdW-DF2": [-6.9, -3.7, -1.4], "r²SCAN+rVV10": [-7.4, -4.1, -1.8], "optB88-vdW": [-8.4, -4.9, -2.4], "RPBE": [-13.4, -9.1, -6.0], "range": [6.5, 5.4, 4.6], "range_without_RPBE": [1.5, 1.2, 1.0]}}}, "in_rev-vdW-DF2": {"apart": {"Ta((CH3)3CN)(N(CH3)2)2(NH)*": "Ta to 1 N and 2 Ta; H to 1 Ta; N to 1 Ta; N to 2 Ta", "Ta((CH3)3CN)(N(CH3)2)2N*": "Ta to 1 N and 2 Ta; N to 1 Ta; N to 2 Ta", "H*": "H to 2 Ta"}, "along_the_path": {"before": {"eV_against_the_top_on_the_structures_mesh": -0.68, "parting_N34–H35_Å": 1.03, "bonded": "Ta to 2 N and 4 Ta; C to 1 Ta; H to 1 Ta; N to 1 Ta (×2); N to 2 Ta"}, "top": {"eV_against_the_top_on_the_structures_mesh": 0.0, "parting_N34–H35_Å": 1.44, "bonded": "Ta to 2 N and 3 Ta; C to 1 Ta; H to 1 Ta (×2); N to 1 Ta (×2); N to 2 Ta"}, "after": {"eV_against_the_top_on_the_structures_mesh": -0.88, "parting_N34–H35_Å": 2.39, "bonded": "Ta to 2 N and 3 Ta; C to 1 Ta; H to 1 Ta; N to 1 Ta (×2); N to 2 Ta; H to 2 Ta"}}, "at_the_top": {"bonds_to_the_slab_Å": {"Ta1–N(s)": [2.19, 2.38], "Ta1–Ta(s)": [2.88, 3.12, 3.24], "C2–Ta(s)": [2.74], "H5–Ta(s)": [2.21], "N15–Ta(s)": [2.18], "N29–Ta(s)": [2.27], "N34–Ta(s)": [2.06, 2.16], "H35–Ta(s)": [2.05]}, "own_bonds_Å": {"C2–C6": 1.55, "C6–C7": 1.54, "C6–C11": 1.53, "Ta1–N15": 1.98, "C6–N15": 1.49, "Ta1–N20": 2.02, "C16–N20": 1.46, "N20–C21": 1.46, "Ta1–N29": 2.35, "C25–N29": 1.49, "N29–C30": 1.48, "Ta1–N34": 2.09}, "bader_charge_e": -1.2, "bader_charges_e": {"Ta1": 2.37, "C2": -0.12, "C6": 0.37, "C7": 0.01, "C11": 0.03, "N15": -1.26, "C16": 0.33, "N20": -1.13, "C21": 0.34, "C25": 0.29, "N29": -1.21, "C30": 0.29, "N34": -1.38}, "work_function_eV": {"clean": 4.27, "with_it": 3.64}, "d_band_centre_of_the_bonded_atoms_when_clean_eV": 0.88, "largest_move_of_a_slab_atom_Å": 0.16, "wavenumbers_cm-1": "1384i 51 60 73 85 93 112 118 126 144 152 160 173 191 202 219 234 240 254 255 262 276 293 301 308 322 352 357 383 391 401 414 478 490 494 516 535 545 602 774 868 879 904 905 939 947 962 1000 1003 1029 1044 1055 1066 1069 1112 1116 1118 1145 1167 1180 1185 1212 1224 1269 1336 1358 1379 1381 1399 1401 1404 1411 1413 1424 1425 1432 1437 1440 1443 1445 1454 1458 1462 1494 2567 2865 2868 2871 2888 2900 2908 2924 2929 2934 2939 2941 2950 3003 3004 3011 3032 3039 3050 3057 3091", "structure_Å": "Ta1 0.00 0.00 1.24; C2 -1.64 4.12 1.85; H3 -1.94 4.80 2.65; H4 -2.50 3.97 1.18; H5 -0.72 4.56 1.35; C6 -1.16 2.75 2.41; C7 -2.37 2.06 3.08; H8 -3.14 1.84 2.34; H9 -2.04 1.11 3.54; H10 -2.79 2.71 3.86; C11 -0.12 3.07 3.49; H12 0.30 2.15 3.91; H13 0.70 3.68 3.08; H14 -0.59 3.63 4.31; N15 -0.62 1.88 1.34; C16 -0.99 -2.11 3.24; H17 -0.35 -2.98 3.50; H18 -1.56 -2.36 2.34; H19 -1.70 -1.96 4.07; N20 -0.17 -0.92 3.03; C21 0.53 -0.61 4.26; H22 1.18 0.26 4.15; H23 -0.19 -0.41 5.08; H24 1.16 -1.47 4.59; C25 2.71 1.72 2.50; H26 2.20 2.66 2.29; H27 2.56 1.45 3.56; H28 3.80 1.88 2.35; N29 2.24 0.63 1.59; C30 3.06 -0.54 1.97; H31 2.96 -0.74 3.05; H32 4.13 -0.37 1.75; H33 2.73 -1.47 1.47; N34 -1.84 -0.75 0.58; H35 -1.77 -2.15 0.27; Ta(s) -0.81 -1.19 -1.27; Ta(s) -1.22 2.07 -0.74; N(s) 0.30 0.65 -0.84; Ta(s) 2.22 1.67 -0.43; N(s) 0.69 -1.96 0.08; Ta(s) -1.44 5.47 -0.52; Ta(s) -3.49 -0.14 -0.50"}}, "notes": ["Whatever has over nine atoms other than H is in a wider cell than the rest. Each energy is taken against its own cell's clean slab."], "run_times": ["a search for a fragment's poses with the learned potential PET-MAD (203 atoms): 2,323 s on 16 vCPUs (AMD EPYC).", "a search for a step's saddles with the learned potential PET-MAD (203 atoms): 1,510 s on 16 vCPUs (AMD EPYC).", "rev-vdW-DF2 search for a saddle and its ends in our DFT code, with the learned potential PET-MAD choosing the steps (203 atoms): 8,855 s on 16 vCPUs (Intel Xeon).", "rev-vdW-DF2 relaxation of a slab in our DFT code (168 atoms): 202 s on 16 vCPUs (Intel Xeon).", "a run of our DFT code that needed more memory, 2 runs (168 to 203 atoms): 312 to 743 s each on 16 vCPUs (AMD EPYC, Intel Xeon).", "rev-vdW-DF2 single point on a slab in our DFT code, with a search for lower electronic states, 2 runs (168 to 203 atoms): 760 to 890 s each on 32 vCPUs (AMD EPYC, Intel Xeon).", "r²SCAN+rVV10 single point on a slab in our DFT code, with a search for lower electronic states, 2 runs (168 to 203 atoms): 599 to 1,000 s each on 16 vCPUs (AMD EPYC, Intel Xeon).", "optB88-vdW single point on a slab in our DFT code, with a search for lower electronic states, 2 runs (168 to 203 atoms): 496 to 820 s each on 16 vCPUs (Intel Xeon).", "RPBE single point on a slab in our DFT code, with a search for lower electronic states, 2 runs (168 to 203 atoms): 201 to 431 s each on 16 vCPUs (Intel Xeon).", "rev-vdW-DF2 single point on a slab in our DFT code, with a search for lower electronic states (168 atoms): 192 s on 16 vCPUs (AMD EPYC).", "searches for saddles and their ends with a learned potential, and not DFT (203 atoms): 26 s on one shared H100.", "rev-vdW-DF2 force constants of an adsorbate by finite differences in our DFT code, 6 runs (203 atoms): 3,673 to 8,212 s each on 16 vCPUs (AMD EPYC, Intel Xeon)."]}